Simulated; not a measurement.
{"formula": "K2RaF4", "space_group": "I4_1/amd", "property": "relaxed structure and formation energy", "method": {"name": "r²SCAN", "program": "dft", "known_error": "On oxides and halides in our tests, it missed measured formation enthalpies by 0.07 eV per atom and volumes by 1% on average."}, "notes": ["A learned potential took the relaxation's first steps, and DFT finished it. No distortion of lower symmetry was looked for, except any that an order of spins or orbitals brings, so the crystal may be unstable against one.", "The values with spin–orbit coupling rest on a further run, with no atom moved. All the others leave it out.", "The hull is built from a list of measured and predicted phases of these elements, in the same method. Most of those were relaxed by a learned potential and then loosely by DFT, which in a few left the potential's cell as it was.", "The formation energy is relative to bcc K, bcc Ra and F₂ molecules.", "Our list of phases has no other structure of this formula, so none was compared.", "Nearly all the compounds of Ra from which the hull is built are copies of like elements' compounds, so a missing competing phase is likelier than usual.", "Radium has no stable isotope, so this crystal is radioactive.", "The gap of a halide in r²SCAN is typically 25 to 35% too narrow, by our tests.", "With spin–orbit coupling a gap in r²SCAN is usually too narrow, so it needn't be nearer the real one than the gap without."], "values": {"formation_energy_eV_per_atom": -3.373, "energy_above_hull_meV_per_atom": 45, "cohesive_energy_eV_per_atom": 4.33, "band_gap_eV": 6.29, "gap_is_direct": true, "least_direct_gap_eV": 6.29, "density_g_per_cm3": 4.46, "volume_Å3_per_atom": 20.2, "magnetic_order": "none", "formation_energy_with_spin_orbit_eV_per_atom": -3.372, "band_gap_with_spin_orbit_eV": 6.1, "least_direct_gap_with_spin_orbit_eV": 6.1, "dimensions_of_bonding": 3, "is_polar": false, "nearest_neighbours_Å": {"K–F": 2.64, "Ra–F": 2.7}, "neighbours": {"K": "6 F (4 at 2.64 and 2 at 2.66 Å) [KF₆ octahedron, angles 70 to 110°]", "Ra": "8 F (4 at 2.70 and 4 at 2.90 Å)", "F": "3 K (2 at 2.64 and 1 at 2.66 Å) and 2 Ra at 2.70 and 2.90 Å"}, "shortest_distances_of_other_pairs_Å": {"K–K": 3.58, "K–Ra": 3.69}, "lowest_mixture_of_other_formulas": [{"formula": "KF", "space_group": "Fm-3m", "share_of_atoms": 0.571, "formation_energy_eV_per_atom": -2.929, "structure_is_from": "the Materials Project"}, {"formula": "RaF2", "space_group": "Fm-3m", "share_of_atoms": 0.429, "formation_energy_eV_per_atom": -4.072}], "energy_above_that_mixture_meV_per_atom": 45}, "structure": {"origin_choice": 2, "cell": {"a": 8.35, "c": 8.114}, "sites": [["K", "8c", 0, 0, 0], ["Ra", "4b", 0, 0.25, 0.375], ["F", "16h", 0, 0.0692, 0.6805]], "relaxed_in": "r²SCAN", "before_relaxation": {"source": "a guess, made by putting other elements into another crystal's structure, with its cell estimated from like compounds, by learned potentials and a fit to DFT's volumes", "space_group": "I4_1/amd", "origin_choice": 2, "cell": {"a": 8.293, "c": 8.133}, "sites": [["K", "8c", 0, 0, 0], ["Ra", "4b", 0, 0.25, 0.375], ["F", "16h", 0, 0.0707, 0.6804]]}}, "notes_on_the_results": {"notes": ["Through its 8 F, Ra shares edges with 4 Ra. That count leaves out K.", "The relaxed crystal is itself among the listed phases, one built by analogy with a form of K₂BaF₄.", "No moments survive from a start with parallel spins.", "The band gap is direct, at Γ."]}, "run_times": {"relaxation_and_ground_state": ["The learned potential PET-MAD, first guess at the structure, which DFT may not use (14 atoms): 10 s on 4 vCPUs (AMD EPYC).", "r²SCAN single point, 3 runs (14 atoms): from 10 s (3×3×3 k-mesh) to 43 s (32 k-points, spin-polarised) on 4 vCPUs (Intel Xeon), summing to 77 s.", "r²SCAN relaxation (14 atoms, 32 k-points, 6 steps): 63 s on 4 vCPUs (Intel Xeon).", "r²SCAN single point with band energies, 2 runs (14 atoms, 32 k-points): 12 s (bands at 3 k-points) and 23 s (bands at 37 k-points) on 4 vCPUs (Intel Xeon).", "r²SCAN+SOC single point with band energies, 2 runs (14 atoms, 3×3×3 k-mesh): 42 s (bands at 9 k-points) and 3.5 min (with a search for the band edges over many further k-points) on 16 vCPUs (Intel Xeon).", "Together these used 80 vCPU-minutes."]}}